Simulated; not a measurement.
{"formula": "Ag3Au2Ga", "space_group": "Pmm2", "property": "plasma frequency and Fermi velocity", "method": {"name": "r²SCAN", "program": "The DFT code and BoltzTraP2 26.3.1", "known_error": "In our tests on 28 metals, its plasma frequencies missed the measured ones by 13% in the median and were mostly too high, most of all in the magnets Fe and FeSn, at 1.7 and 2.6 times the measured."}, "notes": ["BoltzTraP2 interpolated the bands from 816 irreducible k-points. The sums over the Fermi surface are at 300 K, without spin–orbit coupling. The plasma frequency is Drude's, unscreened. All electrons are taken to have one mean free path λ, which isn't calculated. Correlations that make electrons heavier are left out."], "values": {"plasma_frequency_eV": 6.55, "rms_fermi_velocity_1e5_m_per_s": 10.6, "resistivity_times_mean_free_path_1e-16_ohm_m2": 12.8, "lowest_plasma_frequency_eV": 5.97, "highest_plasma_frequency_eV": 7.1, "resistivity_times_mean_free_path_along_best_axis_1e-16_ohm_m2": 11.4, "resistivity_times_mean_free_path_along_worst_axis_1e-16_ohm_m2": 15.6}, "structure": {"cell": {"a": 2.811, "b": 4.612, "c": 7.991}, "sites": [["Ag", "1a", 0, 0, 0], ["Ag", "1a", 0, 0, 0.3382], ["Ag", "1b", 0, 0.5, 0.514], ["Au", "1c", 0.5, 0, 0.6742], ["Au", "1d", 0.5, 0.5, 0.1697], ["Ga", "1b", 0, 0.5, 0.8426]], "relaxed_in": "r²SCAN", "starting_structure": "a calculated one from the Alexandria database"}, "ground_state": {"method": "r²SCAN", "program": "dft", "energy_above_hull_meV_per_atom": 108, "magnetic_order": "none"}, "notes_on_the_results": {"notes": ["The plasma frequency is 7.10 eV along b, 6.55 along a and 5.97 along c, with a root mean square of 6.55. On their own k-mesh, these sums have 0.25 states per eV and atom at the Fermi level.", "The resistivity times λ is 11.4 × 10⁻¹⁶ Ω m² along a, 12.0 along b and 15.6 along c, with a harmonic mean of 12.8."]}, "run_times": {"this_property": ["r²SCAN single point with band energies (6 atoms, 440 k-points, bands at 132 k-points): 31 s on 4 vCPUs (AMD EPYC).", "r²SCAN single point with band energies, 4 runs (6 atoms, 440 k-points): from 11 s (bands at 336 k-points) to 19 s (bands at 816 k-points) on 16 vCPUs, summing to 61 s.", "BoltzTraP2, band interpolation and Boltzmann transport, 3 runs (6 atoms, 4 bands): from 9 s (336 irreducible k-points) to 13 s (132 irreducible k-points) on 4 vCPUs (AMD EPYC), summing to 31 s.", "Together these used 20 vCPU-minutes."]}}